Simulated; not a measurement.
{"formula": "Gd3ScO", "space_group": "Pm-3m", "property": "surface energy and work function", "of": {"face": "(1 1 1)", "termination": "half a plane of O, with Gd3Sc at 1.42 Å beneath it as cut"}, "method": {"name": "r²SCAN on a slab", "program": "dft", "known_error": "In our r²SCAN tests on four faces of Fe and Ni, work functions were 0.25 to 1.0 eV too low, and Fe's mean surface energy matched measurement; other magnets' are untested."}, "notes": ["The slab was started in the crystal's magnetic order, and no other was tried at the face.", "The surface stress is rough: in our test on one face of a metal, it went from 0.8 to 1.9 N/m with the mesh and the thickness.", "The moments are sizes, for each element's outermost atoms, however deep those lie. Each is within a sphere whose radius is about 0.4 of its atom's shortest bond, so a change in that bond at the face changes the value by that alone.", "The cut leaves half of one plane on each side, and a face that ends in a whole plane can have very different values.", "The slab is bare and stoichiometric. A learned potential (PET-OMat, with Tb for Gd) chose its cut and starting positions, from which r²SCAN relaxed it. A reconstruction may have been missed, and no other thickness was tried.", "The remaining notes are on the crystal's structure and ground state.", "r²SCAN can give a metal moments that are too large, or that the real one lacks, and can choose the wrong order."], "caution": "Some of these results are doubtful; see the notes after them.", "values": {"surface_energy_J_per_m2": 1.04, "work_function_eV": 3.51, "tensile_surface_stress_averaged_over_directions_N_per_m": -1.0, "outer_atoms_move_out_from_slab_middle_A": {"O": -1.64}, "moment_within_spheres_of_topmost_atoms_μB": {"Gd": {"least": 6.84, "greatest": 7.26}, "Sc": 0.24}, "their_moment_within_spheres_in_the_crystal_μB": {"Gd": 7.09, "Sc": 0.58}}, "structure": {"cell": {"a": 4.921}, "sites": [["Gd", "3c", 0, 0.5, 0.5], ["Sc", "1a", 0, 0, 0], ["O", "1b", 0.5, 0.5, 0.5]], "relaxed_in": "r²SCAN", "starting_structure": "a calculated one from the Alexandria database", "slab": {"atoms": 40, "thickness_A": 11.4, "surface_cell": {"a": 6.94, "b": 12.09, "gamma": 90.0}}}, "ground_state": {"method": "r²SCAN", "program": "dft", "energy_above_hull_meV_per_atom": 116, "magnetic_order": "antiferromagnetic"}, "notes_on_the_results": {"notes": ["Relaxing forms new Sc–O bonds of 2.30 Å.", "It moves O atoms by up to 1.6 Å, so the values are of a face that has rearranged, and may no longer end as it was cut.", "The cut breaks 14.3 Gd–Gd (3.44 to 3.53 Å), 14.3 Gd–Sc (3.44 to 3.53 Å) and 7.2 Gd–O (2.45 to 2.48 Å) bonds per nm², for the two new faces together.", "Another cut of this face gives 1.05 J/m², as the mean of its two sides.", "The remaining notes are on the crystal's structure and ground state.", "In its magnetic order, a distortion strains the crystal by up to 0.6% and shifts atoms by up to 0.06 Å, which is averaged out in the structure that is given."]}, "run_times": {"this_property": ["The learned potential PET-OMat, first guess at the structure, which DFT may not use (10 atoms): 6 s on 4 vCPUs (AMD EPYC).", "The learned potential PET-OMat, screening and relaxations of candidate slabs, 3 runs (at most 96 atoms): from 60 s (1 face) to 3.4 min (7 faces) on 16 vCPUs, summing to 5.8 min.", "r²SCAN relaxation in a fixed cell, 6 runs (spin-polarised, cell with vacuum): from 3.0 min (30 atoms, 24 k-points, 4 steps) to 14 min (40 atoms, 18 k-points, 7 steps) on 16 vCPUs (AMD EPYC), summing to 43 min.", "r²SCAN single point, 9 runs (spin-polarised): from 44 s (10 atoms, 1,008 k-points) to 9.4 min (40 atoms, 40 k-points, cell with vacuum) on 16 vCPUs (AMD EPYC), summing to 49 min.", "Together these used 26 vCPU-hours.", "These runs were for 6 cuts of its faces together."]}}